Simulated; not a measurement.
{"formula": "BaCa2V2O8", "space_group": "R-3m", "property": "band gap", "method": {"name": "HSE06, without phonons or spin–orbit coupling, but for the values that name the coupling", "program": "dft"}, "notes": ["Coordinates of k are in the reciprocal axes of the conventional cell."], "values": {"band_gap_eV": 5.1, "gap_type": "indirect", "valence_top_at": "Γ", "conduction_bottom_at": "zone-boundary point k = (0.5, 0, 0.5)", "least_direct_gap_eV": 5.33, "least_direct_gap_at": "zone-boundary point k = (0.5, 0, 0.5)", "band_gap_with_spin_orbit_eV": 5.1}, "structure": {"cell": {"a": 5.562, "c": 19.699}, "sites": [["Ba", "3a", 0, 0, 0], ["Ca", "6c", 0, 0, 0.2007], ["V", "6c", 0, 0, 0.4095], ["O", "6c", 0, 0, 0.3222], ["O", "18h", 0.1677, 0.8323, 0.107]], "relaxed_in": "r²SCAN", "starting_structure": "a calculated one from the Open Quantum Materials Database"}, "ground_state": {"method": "r²SCAN", "program": "dft", "energy_above_hull_meV_per_atom": 39, "band_gap_eV": 3.94, "magnetic_order": "none"}, "notes_on_the_results": {"notes": ["Spin–orbit coupling doesn't change the gap in r²SCAN on this structure, and so is taken not to change HSE06's.", "The remaining notes are on the crystal's structure and ground state.", "The crystal lies 39 meV per atom above another structure of this formula, one from OQMD in space group R-3."], "on_the_method": {"known_error": "In our tests on 35 oxides of early transition metals to which it gave over 4 eV, HSE06's gap was always wider than the measured one, mostly an edge of absorption, by 1.0 eV on average."}}, "run_times": {"this_property": ["HSE06 single point with band energies (13 atoms, 36 k-points, bands at 3 k-points): 19 s on 16 vCPUs (AMD EPYC).", "r²SCAN+SOC single point with band energies (13 atoms, 4×4×4 k-mesh, with a search for the band edges over many further k-points): 9 s on 16 vCPUs (AMD EPYC).", "Together these used 7.5 vCPU-minutes.", "Of these, the runs added for a study of the band edges with spin–orbit coupling (methods run: r²SCAN+SOC) used 2.4 vCPU-minutes.", "A calculation may also rest on runs that weren't added for it."]}}